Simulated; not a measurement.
{"material": "amorphous SiO₂/largely crystalline HfO₂ with an oxide layer of Nd, at 3.6×10¹⁴ cations/cm²", "family": "thinner and thicker dipole layers between amorphous silica and largely crystalline hafnia", "design": {"dopant": "Nd", "codopant": null, "share": 50, "cations": 4}, "added_cations_1e14_per_cm2": {"Nd": 3.63}, "method": "Learned potentials made this structure. NEP89 quenched the two films, and PET-MAD relaxed them, and then, with every mass set to 25 u, melted the middle of the stack at 5000 K, held it at 3200 K for 4.5 ps, cooled it to 1400 K in 9 ps and then to 100 K, and relaxed it. r²SCAN in our DFT code at 500 eV (PAW, Γ point, dipole correction) then relaxed it for up to 12 steps, towards 0.12 eV/Å. Atoms tagged 0 stayed where the potentials put them, and those tagged 2 moved as one body. The undoped stacks' and crystalline oxides' values were calculated beforehand in our DFT code, with the same PAW files. A threshold shift is the vacuum step of a blank, which is the same stack with a layer of HfO₂, less this stack's. The learned potential is poor for open 4f shells, so it melted La in place of Nd, and only the DFT relaxation tells the two apart. There Nd is trivalent, with its 4f electrons held in the core, so their levels are left out of the gap. The blank's layer has as many cations as this one. What HSE06 adds to the blank is taken from a blank with eight. No cell was tested for whether bonds still join the silica to the hafnia.", "check_against_measurements": "At this dose the method failed its check. With La, Al and Y, mean shifts from the blank were 0.165 V off, where predicting no shift gives 0.166, though the three came out in the measured order. From the stack with no layer, which wasn't the check's zero, they were 0.05 V off. The measured values were interpolated or scaled from other doses, and the other elements and quantities are unchecked at this one. No measured shift was compared for Nd.", "limits": "There is no silicon channel, gate metal or fixed charge, and the layer was put at the interface by hand. The potentials have no explicit long-range electrostatics. PET-MAD's energies favour large dipoles more than r²SCAN's do, so it probably exaggerates differences between layers. The slab's free faces can set its gap. The melt's height is fixed by an assumed volume for each oxide, which the added thickness mostly repeats.", "note": "This is one small glass. Its step scatters from glass to glass by 0.6 to 1.2 V, depending on the layer, so only the mean of many is a prediction. A state's shares are as our DFT code divides it among the atoms, and another division would give other shares.", "caution": "Some of these results are doubtful; see the notes after them.", "zero_of_the_shifts": "The blank only adds HfO₂ to HfO₂, which should shift nothing, yet its vacuum step lies 0.21 ± 0.05 V from that of the stack with no layer, for an unknown cause. So the zero of these shifts is unsure by about that much, and those from the blank were mostly more negative than the measured ones.", "threshold_shift_of_all_cells_V": {"mean": -0.3, "standard_error": 0.073, "cells": 127, "mean_from_the_stack_with_no_layer": -0.086}, "r2SCAN": {"vacuum_step_hafnia_less_silica_eV": -2.038, "slab_gap_eV": 3.982, "highest_filled_state_shares": {"O": 0.95, "Si": 0.03, "Hf": 0.01, "Nd": 0.01}, "lowest_empty_state_shares": {"O": 0.41, "Si": 0.0, "Hf": 0.58, "Nd": 0.0}, "threshold_shift_V": 0.79, "largest_force_left_eV_per_angstrom": 0.092, "dopants": {"Nd": {"effective_coordination_number": 5.26, "oxygen_bond_angstrom": 2.401, "share_of_its_oxygens_on_Si": 0.41, "share_of_its_oxygens_on_Hf": 0.71}}, "Si_O_Si_bridges": 40, "oxygens_on_one_Si": 16, "O_O_bonds": 0}, "structure_from_the_learned_potentials": {"cell_angstrom": [10.5, 10.5, 28.0], "elements": "O O O O O O O O O O Si O O Si O Si O Si Si Si O O Si O Si Si O O O O O O O O O Si Si Si Si O O O O Si Si Si Si O O O O O O Si O Si Si Si O Si Si O O O Si O O O O O O O Hf O O Hf O O O Hf Hf O Hf O Hf Hf Hf Hf O Hf O O Hf O O O Hf Hf Hf O O O O O O O O O O O O Hf Hf O Hf Hf O O O Hf O O Hf O O O O O Hf O O O O O O Hf O O Hf O O O O Hf Nd O Nd Nd O O Nd O O O", "tags": "0000001010011001100101110011100000010111111100110101001010111010101111111112112222111122112121221122222111122212112212111111212121221221221122221111111111", "positions_angstrom": [[5.554, 1.892, 6.271], [6.562, 4.452, 5.763], [10.26, 9.547, 7.708], [0.335, 1.472, 8.827], [4.855, 10.169, 7.636], [3.696, 0.195, 5.295], [7.195, 3.733, 12.192], [0.95, 10.071, 5.382], [5.107, 5.225, 12.935], [6.982, 8.707, 7.736], [5.445, 3.518, 6.565], [7.695, 5.259, 14.62], [5.241, 3.688, 15.681], [2.313, 3.588, 6.199], [0.058, 5.784, 7.974], [3.514, 7.526, 9.782], [2.359, 2.279, 12.417], [0.138, 5.9, 6.36], [1.889, 1.726, 8.431], [7.562, 5.687, 17.792], [4.656, 7.613, 8.541], [10.48, 8.275, 12.235], [5.361, 3.486, 17.301], [8.19, 4.057, 9.709], [2.177, 0.62, 5.755], [10.296, 10.442, 9.037], [7.944, 1.778, 10.745], [1.616, 10.247, 12.687], [9.629, 0.189, 12.027], [8.821, 9.131, 5.678], [3.919, 3.954, 6.107], [5.776, 3.847, 8.155], [0.394, 7.495, 6.01], [2.238, 0.575, 7.363], [6.264, 9.827, 5.495], [4.842, 5.153, 11.28], [7.304, 8.705, 6.123], [3.424, 2.299, 11.172], [0.642, 6.285, 9.394], [1.186, 4.724, 13.225], [8.805, 10.208, 9.672], [6.062, 5.346, 10.215], [3.558, 8.944, 10.544], [1.86, 1.174, 13.518], [7.601, 5.665, 6.205], [6.919, 4.729, 8.959], [8.222, 0.251, 11.094], [3.873, 6.411, 10.93], [7.612, 5.646, 7.828], [2.042, 7.104, 9.194], [9.173, 5.46, 5.759], [7.104, 10.269, 12.161], [2.057, 3.175, 7.746], [10.387, 9.056, 6.166], [0.809, 9.822, 10.164], [5.102, 0.3, 6.151], [9.372, 7.26, 11.549], [5.566, 8.991, 8.501], [6.363, 4.635, 17.921], [0.446, 9.723, 11.725], [8.296, 3.283, 11.13], [7.103, 7.134, 5.668], [1.904, 8.033, 14.951], [1.957, 2.213, 5.333], [0.248, 4.726, 11.912], [1.336, 4.87, 5.849], [9.908, 7.149, 10.012], [7.868, 7.654, 11.822], [9.816, 3.378, 11.771], [0.931, 5.079, 10.476], [2.768, 1.759, 9.787], [4.011, 3.788, 11.002], [5.06, 9.918, 11.52], [8.229, 8.682, 14.919], [8.34, 6.51, 19.029], [1.362, 7.188, 21.173], [4.927, 9.909, 18.823], [1.3, 4.457, 18.594], [8.362, 5.822, 22.648], [10.113, 4.523, 22.277], [4.865, 1.938, 21.176], [4.865, 5.819, 22.645], [3.11, 5.642, 18.623], [8.925, 4.895, 17.274], [1.806, 2.847, 17.389], [5.205, 8.261, 17.391], [6.611, 9.771, 22.275], [6.615, 4.526, 22.276], [7.981, 2.456, 14.655], [3.49, 9.176, 14.73], [6.611, 8.299, 20.883], [8.392, 1.674, 19.032], [1.362, 1.937, 21.177], [1.385, 1.596, 19.096], [1.361, 8.628, 22.698], [8.36, 0.57, 22.652], [1.52, 8.055, 16.991], [10.058, 0.643, 18.372], [10.11, 9.773, 22.276], [3.113, 3.048, 20.891], [10.113, 3.049, 20.889], [8.359, 8.628, 22.695], [4.866, 3.379, 22.702], [2.73, 6.429, 16.843], [1.698, 4.037, 15.771], [3.349, 9.192, 16.916], [4.634, 7.002, 18.903], [4.859, 0.569, 22.648], [10.113, 8.298, 20.886], [3.112, 8.3, 20.886], [3.146, 1.415, 17.212], [8.362, 7.187, 21.17], [6.783, 0.407, 18.578], [1.437, 7.004, 18.999], [4.862, 7.187, 21.171], [3.114, 4.523, 22.278], [9.751, 10.164, 16.516], [1.363, 5.818, 22.646], [10.456, 2.208, 17.005], [10.264, 5.791, 18.591], [3.878, 3.908, 17.935], [6.642, 9.646, 16.939], [8.518, 8.598, 16.907], [1.198, 9.634, 18.28], [8.363, 3.38, 22.702], [8.498, 9.657, 18.673], [10.11, 5.77, 20.69], [5.824, 2.052, 17.894], [8.363, 1.936, 21.177], [4.838, 7.751, 15.478], [1.362, 3.376, 22.705], [3.105, 0.521, 20.691], [3.026, 0.622, 14.506], [3.112, 5.772, 20.691], [10.108, 0.52, 20.692], [2.974, 0.076, 18.556], [4.862, 8.627, 22.699], [6.61, 0.521, 20.691], [6.607, 3.816, 14.08], [6.997, 7.01, 16.992], [1.359, 0.568, 22.65], [6.614, 5.771, 20.688], [6.615, 3.05, 20.888], [3.111, 9.774, 22.276], [9.92, 3.788, 15.068], [9.62, 5.839, 12.285], [8.945, 0.348, 14.387], [2.93, 5.465, 14.578], [4.597, 1.298, 11.61], [6.073, 9.532, 9.906], [6.753, 7.345, 13.788], [0.485, 1.663, 14.202], [4.718, 8.857, 13.184], [10.154, 7.271, 17.08]]}, "structure_after_r2SCAN": {"cell_angstrom": [10.5, 10.5, 28.0], "elements": "O O O O O O O O O O Si O O Si O Si O Si Si Si O O Si O Si Si O O O O O O O O O Si Si Si Si O O O O Si Si Si Si O O O O O O Si O Si Si Si O Si Si O O O Si O O O O O O O Hf O O Hf O O O Hf Hf O Hf O Hf Hf Hf Hf O Hf O O Hf O O O Hf Hf Hf O O O O O O O O O O O O Hf Hf O Hf Hf O O O Hf O O Hf O O O O O Hf O O O O O O Hf O O Hf O O O O Hf Nd O Nd Nd O O Nd O O O", "tags": "0000001010011001100101110011100000010111111100110101001010111010101111111112112222111122112121221122222111122212112212111111212121221221221122221111111111", "positions_angstrom": [[5.554, 1.892, 6.271], [6.562, 4.452, 5.763], [10.26, 9.547, 7.708], [0.335, 1.472, 8.827], [4.855, 10.169, 7.636], [3.696, 0.195, 5.295], [7.136, 3.643, 12.115], [0.95, 10.071, 5.382], [5.109, 5.298, 12.908], [6.982, 8.707, 7.736], [5.445, 3.518, 6.565], [7.75, 5.346, 14.488], [5.358, 3.663, 15.592], [2.313, 3.588, 6.199], [0.058, 5.784, 7.974], [3.508, 7.572, 9.765], [2.35, 2.34, 12.379], [0.138, 5.9, 6.36], [1.889, 1.726, 8.431], [7.761, 5.738, 17.592], [4.656, 7.613, 8.541], [10.607, 8.221, 12.168], [5.527, 3.527, 17.199], [8.194, 4.054, 9.685], [2.177, 0.62, 5.755], [10.296, 10.442, 9.037], [8.086, 1.752, 10.666], [1.678, 10.266, 12.642], [9.661, 0.114, 12.02], [8.821, 9.131, 5.678], [3.919, 3.954, 6.107], [5.776, 3.847, 8.155], [0.394, 7.495, 6.01], [2.238, 0.575, 7.363], [6.264, 9.827, 5.495], [4.834, 5.204, 11.253], [7.304, 8.705, 6.123], [3.425, 2.355, 11.142], [0.64, 6.35, 9.362], [1.053, 4.87, 13.216], [8.825, 10.142, 9.676], [6.073, 5.379, 10.212], [3.592, 9.001, 10.511], [1.883, 1.202, 13.456], [7.601, 5.665, 6.205], [6.919, 4.729, 8.959], [8.253, 0.223, 11.076], [3.857, 6.46, 10.92], [7.612, 5.646, 7.828], [2.04, 7.163, 9.17], [9.173, 5.46, 5.759], [7.109, 10.411, 12.181], [2.057, 3.175, 7.746], [10.387, 9.056, 6.166], [0.85, 9.841, 10.136], [5.102, 0.3, 6.151], [9.379, 7.36, 11.451], [5.566, 8.991, 8.501], [6.585, 4.665, 17.734], [0.514, 9.699, 11.694], [8.302, 3.265, 11.092], [7.103, 7.134, 5.668], [2.081, 8.048, 14.782], [1.957, 2.213, 5.333], [0.16, 4.821, 11.872], [1.336, 4.87, 5.849], [9.905, 7.248, 9.918], [7.927, 7.9, 11.746], [9.798, 3.428, 11.779], [0.912, 5.168, 10.476], [2.78, 1.771, 9.777], [3.982, 3.856, 10.974], [5.094, 10.007, 11.456], [8.316, 8.734, 14.748], [8.532, 6.517, 18.854], [1.549, 7.246, 20.992], [5.102, 9.946, 18.658], [1.488, 4.529, 18.44], [8.549, 5.88, 22.468], [10.299, 4.58, 22.097], [5.051, 1.996, 20.996], [5.051, 5.877, 22.465], [3.293, 5.719, 18.446], [9.136, 4.974, 17.05], [2.007, 2.928, 17.236], [5.392, 8.333, 17.228], [6.797, 9.829, 22.094], [6.802, 4.584, 22.095], [8.069, 2.526, 14.627], [3.623, 9.25, 14.597], [6.798, 8.357, 20.703], [8.568, 1.734, 18.857], [1.548, 1.995, 20.997], [1.569, 1.645, 18.926], [1.548, 8.686, 22.518], [8.547, 0.627, 22.472], [1.687, 8.108, 16.833], [10.231, 0.721, 18.178], [10.297, 9.831, 22.096], [3.3, 3.106, 20.711], [10.299, 3.107, 20.709], [8.546, 8.686, 22.515], [5.052, 3.437, 22.522], [2.882, 6.456, 16.655], [1.882, 4.067, 15.609], [3.506, 9.243, 16.766], [4.817, 7.058, 18.725], [5.046, 0.627, 22.467], [10.299, 8.356, 20.705], [3.299, 8.358, 20.705], [3.363, 1.493, 17.077], [8.548, 7.245, 20.99], [6.962, 0.45, 18.418], [1.618, 7.085, 18.812], [5.048, 7.245, 20.991], [3.3, 4.58, 22.098], [9.836, 10.297, 16.312], [1.55, 5.876, 22.466], [10.64, 2.315, 16.879], [10.453, 5.85, 18.409], [4.069, 3.98, 17.847], [6.81, 9.731, 16.76], [8.69, 8.678, 16.703], [1.346, 9.715, 18.069], [8.55, 3.438, 22.522], [8.674, 9.704, 18.5], [10.296, 5.828, 20.51], [5.963, 2.111, 17.848], [8.549, 1.994, 20.997], [5.011, 7.829, 15.332], [1.548, 3.434, 22.525], [3.292, 0.579, 20.511], [3.078, 0.685, 14.434], [3.299, 5.83, 20.511], [10.295, 0.578, 20.512], [3.145, 0.139, 18.379], [5.049, 8.685, 22.518], [6.796, 0.579, 20.511], [6.694, 3.857, 14.028], [7.176, 7.083, 16.852], [1.546, 0.626, 22.47], [6.801, 5.829, 20.508], [6.802, 3.108, 20.708], [3.298, 9.832, 22.096], [10.066, 3.76, 14.992], [9.465, 5.89, 12.124], [8.912, 0.433, 14.245], [2.934, 5.608, 14.382], [4.613, 1.38, 11.59], [6.116, 9.568, 9.883], [6.837, 7.385, 13.685], [0.484, 1.655, 14.12], [4.828, 8.88, 13.072], [10.322, 7.359, 16.904]]}, "notes_on_the_results": {"known_limit": "Where our DFT code holds a lanthanide's 4f shell in the core, it uses pslibrary's PAW files with an added f projector. That projector was set by agreement with VASP, so a repeat in VASP isn't wholly independent. "}, "run_times": ["melt and quench of 2 cells with the learned potential PET-MAD, 64 runs (154 atoms): 2,499 to 5,071 s each on 4 vCPUs (AMD EPYC, Intel Xeon).", "r²SCAN relaxation in our DFT code, 127 runs (154 atoms): 107 to 627 s each on 16 vCPUs (AMD EPYC, Intel Xeon).", "HSE06 single point in our DFT code, 4 runs (154 atoms): 523 to 857 s each on 16 vCPUs (AMD EPYC, Intel Xeon)."]}